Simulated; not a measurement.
{"formula": "KBaZnF6", "space_group": "P312", "property": "relaxed structure and formation energy", "method": {"name": "r²SCAN", "program": "dft", "known_error": "On oxides and halides in our tests, it missed measured formation enthalpies by 0.07 eV per atom and volumes by 1% on average. Its competing phases and elements may have used any of our builds. Put on one zero, their energies agreed within 0.13 meV per atom in nine of ten, but about one magnetic run in fifty ended in another state."}, "notes": ["A learned potential took the relaxation's first steps, and DFT finished it. No distortion of lower symmetry was looked for, except any that an order of spins or orbitals brings, so the crystal may be unstable against one.", "The hull is built from a list of measured and predicted phases of these elements, in the same method. Most of those were relaxed by a learned potential and then loosely by DFT, which in a few left the potential's cell as it was.", "The states at the Fermi level are averaged over about 0.1 eV.", "The formation energy is relative to bcc K, bcc Ba, hcp Zn and F₂ molecules.", "Our list of phases has no other structure of this formula, so none was compared.", "Without a U, r²SCAN can turn an insulating oxide or halide with moments into a metal.", "r²SCAN can give a metal moments that are too large, or that the real one lacks, and can choose the wrong order."], "caution": "Some of these results are doubtful; see the notes after them.", "structure": {"cell": {"a": 5.947, "c": 5.249}, "sites": [["K", "1a", 0, 0, 0], ["Ba", "1d", "1/3", "2/3", 0.5], ["Zn", "1e", "2/3", "1/3", 0], ["F", "6l", 0.4095, 0.056, 0.7855]], "relaxed_in": "r²SCAN", "before_relaxation": {"source": "a calculated one from the Alexandria database", "space_group": "P312", "cell": {"a": 6.037, "c": 5.336}, "sites": [["K", "1a", 0, 0, 0], ["Ba", "1d", "1/3", "2/3", 0.5], ["Zn", "1e", "2/3", "1/3", 0], ["F", "6l", 0.4066, 0.0539, 0.7848]]}}, "values": {"formation_energy_eV_per_atom": -2.868, "energy_above_hull_meV_per_atom": 116, "cohesive_energy_eV_per_atom": 3.94, "band_gap_eV": 0.0, "states_at_fermi_level_per_eV_per_atom": 0.65, "unenhanced_sommerfeld_coefficient_mJ_per_K2_per_mol_of_atoms": 1.53, "density_g_per_cm3": 3.68, "volume_Å3_per_atom": 17.86, "magnetic_order": "ferromagnetic", "kind_of_order_is_decided_in_this_method": true, "net_moment_μB_per_formula_unit": 1.0, "dimensions_of_bonding": 3, "is_polar": false, "nearest_neighbours_Å": {"Zn–F": 1.95, "K–F": 2.55, "Ba–F": 2.6}, "neighbours": {"K": "6 F at 2.55 Å", "Ba": "6 F at 2.60 Å [BaF₆ octahedron, angles 79 to 103°]", "Zn": "6 F at 1.95 Å [ZnF₆ octahedron, angles 86 to 94°]", "F": "1 Zn at 1.95 Å, 1 K at 2.55 Å and 1 Ba at 2.60 Å"}, "shortest_distances_of_other_pairs_Å": {"K–Zn": 3.43}, "lowest_mixture_of_other_formulas": [{"formula": "K4Zn3F12", "space_group": "I4_1/amd", "share_of_atoms": 0.422, "formation_energy_eV_per_atom": -2.581, "structure_is_by_analogy": true}, {"formula": "Ba2Zn2F9", "space_group": "Pnma", "share_of_atoms": 0.289, "formation_energy_eV_per_atom": -3.174, "structure_is_by_analogy": true}, {"formula": "BaF2", "space_group": "Fm-3m", "share_of_atoms": 0.2, "formation_energy_eV_per_atom": -4.183, "structure_is_from": "the Materials Project"}, {"formula": "KF3", "space_group": "Pnma", "share_of_atoms": 0.089, "formation_energy_eV_per_atom": -1.571, "structure_is_by_analogy": true}], "energy_above_that_mixture_meV_per_atom": 116}, "notes_on_the_results": {"notes": ["Through its 6 F, Ba shares corners with 6 Zn. Through its 6 F, Zn shares corners with 6 Ba. That count leaves out K.", "The Zn ions lie on a symmetry axis and, by a rough count from the net moment, may have their d level partly filled. Uniform strains that split it led to no clearly lower state, but no run started from a Jahn–Teller distortion that alternates from ion to ion. So r²SCAN could have missed a gap that needs such a distortion, or an order of the orbitals or charges."]}, "run_times": {"relaxation_and_ground_state": ["The learned potential PET-MAD, first guess at the structure, which DFT may not use (9 atoms): 13 s on 4 vCPUs (Intel Xeon).", "r²SCAN single point, 8 runs: from 11 s (9 atoms, 150 k-points, light settings) to 29 s (9 atoms, 96 k-points, spin-polarised, light settings) on 4 vCPUs (Intel Xeon), summing to 2.7 min.", "r²SCAN single point, 7 runs (spin-polarised): from 18 s (9 atoms, 768 k-points) to 3.7 min (36 atoms, 192 k-points) on 16 vCPUs (Intel Xeon), summing to 7.6 min.", "r²SCAN relaxation (9 atoms, 7×7×7 k-mesh, spin-polarised, 6 steps): 25 s on 16 vCPUs (Intel Xeon).", "r²SCAN single point with band energies, 2 runs (9 atoms, 768 k-points, spin-polarised): 21 s (bands at 15 k-points) and 63 s (bands at 190 k-points) on 16 vCPUs (Intel Xeon).", "Together these used 2.7 vCPU-hours."]}}